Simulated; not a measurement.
{"formula": "WCl6", "space_group": "R-3", "property": "relaxed structure and ground state", "method": {"name": "LDA", "program": "dft", "in_general": "The crystal is relaxed with density functional theory in a plane-wave PAW code, using LDA, the local density approximation, with spin. DFT starts from a learned potential's guess (PET-MAD or PET-OMat) where that lies near the starting structure, and from the starting structure too where the guess goes far. A few collinear magnetic orders are tried wherever a moment survives, and the relaxation keeps the starting symmetry unless such an order lowers it. All this is at 0 K, for perfectly ordered crystals, without zero-point energy, spin–orbit coupling, a Hubbard U or long-range dispersion forces.", "caveats": ["Its PAW files were made for PBE, and in tests two programs' LDA formation energies typically differed by 0.01 eV per atom, and by 0.02 in oxides."]}, "values": {"volume_Å3_per_atom": 22.7, "density_g_per_cm3": 4.14, "formation_energy_eV_per_atom": -1.092, "band_gap_eV": 1.36, "least_direct_gap_eV": 1.36, "magnetic_order": "none"}, "structure": {"cell": {"a": 5.867, "c": 15.985}, "sites": [["W", "3a", 0, 0, 0], ["Cl", "18f", 0.0031, 0.3183, 0.0822]], "relaxed_in": "LDA", "starting_structure": "a measured one from the Crystallography Open Database", "before_relaxation": {"space_group": "R-3", "cell": {"a": 6.088, "c": 16.68}, "sites": [["W", "3a", 0, 0, 0], ["Cl", "18f", 0, 0.295, 0.08]]}}, "measured": ["Measured at an unlisted temperature: a = 6.088 Å and c = 16.680 Å (Recueil des Travaux Chimiques des Pays-Bas et de la Belgique 62, 197, 1943; COD 1537510). Cells that old were often given in kX units, and so may be 0.2% too short. The relaxed volume is 11.0% smaller. In the measured cell, the relaxed fractional coordinates put every atom within 0.14 Å of its measured place."], "notes_on_the_results": {"notes": ["Relaxed WCl₆: space group R-3, 7 atoms in the primitive cell, 22.70 Å³ per atom, 4.14 g/cm³", "Neighbours: W has 6 Cl at 2.28 Å [WCl₆ octahedron]. Cl has 1 W at 2.28 Å.", "The strongest bonds, judged by their lengths, form separate WCl₆ groups, and the shortest contact between those is Cl–Cl at 3.30 Å.", "Formation energy: −1.092 eV per atom, from bcc W (space group Im-3m) and Cl₂ molecules.", "Magnetism: no moments survive from a start with parallel spins.", "Band gap (LDA): 1.36 eV, direct, at Γ."]}, "run_times": {"this_calculation": ["LDA single point (7 atoms, 4×4×4 k-mesh, spin-polarised): 4 s on 4 vCPUs (AMD EPYC).", "LDA relaxation (7 atoms, 4×4×4 k-mesh, 7 steps): 6 s on 4 vCPUs (AMD EPYC).", "LDA relaxation (7 atoms, 320 k-points, 5 steps): 9 s on 16 vCPUs (Intel Xeon).", "LDA single point with band energies, 3 runs (7 atoms, 4×4×4 k-mesh): from 3 s (bands at 15 k-points) to 5 s (bands at 80 k-points) on 4 vCPUs (AMD EPYC), summing to 12 s.", "Together these used 3.9 vCPU-minutes."]}}